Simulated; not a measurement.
{"step": "cyclo[C(CH)CCCHCH(O)]* + O* → cyclo[C(CH)CCCCH(O)]* + OH*", "face": "Ir(100)", "about": "Part of a network of reactions for the thermal atomic layer deposition of Ir on itself. The slab was cut from the crystal at rev-vdW-DF2's lattice (a = 3.859 Å), and is 7.7 Å thick, with its lowest 60% of atoms held. In rev-vdW-DF2 its surface energy is 22% above that of the lowest face that was tried, (111). In rev-vdW-DF2's tests of this slab with Cl, CO and an adatom, a finer k-mesh than the energies' moved an energy of adsorption by up to 0.009 eV (0.5%), a wider cell (where the site was the same) by 0.02 eV (0.9%), and more held layers by 0.06 eV (3.3%), where the percentages are of those energies' mean size. This face is as it was cut. A real clean Ir(100) takes on a denser, nearly hexagonal top layer, which many adsorbates undo, and which wasn't calculated.", "method": "Plane-wave PAW DFT in our DFT code. rev-vdW-DF2 made the structures and vibrations, from starts that learned potentials proposed, and r²SCAN+rVV10, optB88-vdW and RPBE are single points on those structures. optB88-vdW is close kin to rev-vdW-DF2, so their agreement shows little, and RPBE has no dispersion, so it binds large fragments too weakly. A star marks what is adsorbed. Each fragment is alone in its cell on a clean face, where a film that grows is crowded and rough. Energies are electronic, with no zero-point energy unless they say so. The slab is Ir80, with its lowest 48 atoms held, in a cell of 1.19 nm² by 25 Å, with a dipole correction. Its k-mesh is 2×2 shifted for structures and 3×3 shifted for energies, which are extrapolated from a Gaussian smearing of 0.2 eV. Each energy had a search for lower electronic states. rev-vdW-DF2's also tested for a magnet, and the other methods have spin only where it found one. Wavenumbers are with the slab held still, so by the reduced mass the stretch of a bond to one of its atoms is too low, by up to about half where that atom is much the lighter. Reactants and products are each at their lowest found, and apart, from runs that aren't among those timed here. Atoms count as bonded within 1.22 times the sum of their covalent radii plus 0.1 Å, and hollows of different stacking aren't told apart.", "search": "The learned potential PET-MAD began 18 scans and 40 guesses with the bonds half made, and refined the lowest, which it also tried at 24 other places. Another learned potential climbed from 32 copies of the lowest tops. DFT tried 3 of the lowest paths, and a lower one may exist. Moves between sites and conformers are taken to be faster than the step. One calculator jumped between all these structures, which is the likely cause of any warning on its trajectory's energy.", "known_errors": ["Against 15 barriers of small molecules on Ru, Rh, Ir and NiAl, derived from measurements (three are those of functionals that match molecular beams, one of them RPBE), the mean absolute error was 0.41 eV (46% of the mean size) in rev-vdW-DF2, 0.50 (55%) in r²SCAN+rVV10, 0.35 (39%) in optB88-vdW and 0.16 (18%) in RPBE. On average rev-vdW-DF2 put the 7 from the gas 0.56 eV (77%) too low, the 5 splittings on the surface 0.29 eV (31%) too low and the 3 recombinations 0.28 eV (22%) too high. In rev-vdW-DF2, 29 differences between them of over 0.2 eV (0.87 on average) were 58% off, and 86% had the right sign. So rev-vdW-DF2 missed our pass mark (0.2 eV and 25%, with differences under 50% off and 85% right in sign). RPBE met it. Trends between faces are barely tested. No measured case had a halogen, a precursor or a large ligand, or was on Mo or a silicide.", "A random 162 steps were searched again on PET-MAD alone, about three times as hard and from another seed. In rev-vdW-DF2 its top was over 0.1 eV lower (about 14% of a typical barrier) in 24, and that much higher in 11. Only 10 of the lower ones were converged saddles that lead to the products, and those were at most 0.5 eV lower.", "As a test of the program alone, VASP made r²SCAN+rVV10 single points on the same structures for 1099 steps of smaller fragments without spin. Its barriers differed from our DFT code's by a mean 0.004 eV (0.6% of their mean size), and by at most 0.03."], "outcome": "The top is a saddle that was converged on DFT's forces, with a negative curvature along its mode. DFT relaxations from its two sides gave the structures before and after it. Those could stop at 0.05 eV/Å, so either may be a shelf and no true minimum.", "top_above_the_reactants_eV": {"rev-vdW-DF2": 1.46, "r²SCAN+rVV10": 1.44, "optB88-vdW": 1.56, "RPBE": 1.58, "range": "0.14 eV, 9% of their mean size (0.12 eV without RPBE)"}, "reaction_energy_eV": {"rev-vdW-DF2": 0.37, "r²SCAN+rVV10": 0.27, "optB88-vdW": 0.44, "RPBE": 0.41, "range": "0.17 eV, 46% of their mean size (0.17 eV without RPBE)", "signs": "agree"}, "rates": {"about": "By transition-state theory, at kT/h over the highest in free energy of the top and the two sides, with no tunnelling, diffusion or count of equivalent paths. Where two fragments meet, a constant is per site, and is to be multiplied by both coverages. The adsorbate's atoms vibrate harmonically on a rigid slab, with imaginary modes and those under 50 cm⁻¹ raised to that, which understates the entropy of what is loosely bound.", "°C": [200, 300, 400], "forward": {"rev-vdW-DF2_zero_point_change_to_the_top_eV": -0.13, "rev-vdW-DF2_prefactor_over_the_top_at_300_°C_per_s": "3.6e+12", "log10_rate_constant_per_s": {"rev-vdW-DF2": [-1.6, 0.9, 2.7], "r²SCAN+rVV10": [-1.4, 1.0, 2.8], "optB88-vdW": [-2.7, 0.0, 1.9], "RPBE": [-2.9, -0.2, 1.7], "range": [1.5, 1.2, 1.1], "range_without_RPBE": [1.3, 1.0, 0.9]}}, "backward": {"rev-vdW-DF2_zero_point_change_to_the_top_eV": -0.13, "rev-vdW-DF2_prefactor_over_the_top_at_300_°C_per_s": "4.9e+12", "log10_rate_constant_per_s": {"rev-vdW-DF2": [2.4, 4.2, 5.5], "r²SCAN+rVV10": [1.5, 3.5, 4.9], "optB88-vdW": [2.1, 4.0, 5.3], "RPBE": [1.5, 3.5, 4.8], "range": [0.9, 0.7, 0.7], "range_without_RPBE": [0.9, 0.7, 0.6]}}}, "in_rev-vdW-DF2": {"apart": {"cyclo[C(CH)CCCHCH(O)]*": "C to 2 Ir (×3); C to 1 Ir (×2); O to 1 Ir", "O*": "O to 2 Ir", "cyclo[C(CH)CCCCH(O)]*": "C to 2 Ir (×4); C to 1 Ir; O to 2 Ir", "OH*": "O to 2 Ir"}, "along_the_path": {"before": {"eV_against_the_top_on_the_structures_mesh": -1.02, "parting_C6–H7_Å": 1.09, "forming_H7–O11_Å": 2.42, "bonded": "C to 2 Ir (×3); C to 1 Ir (×2); O to 2 Ir (×2)"}, "top": {"eV_against_the_top_on_the_structures_mesh": 0.0, "parting_C6–H7_Å": 1.37, "forming_H7–O11_Å": 1.29, "bonded": "C to 2 Ir (×4); C to 1 Ir; O to 2 Ir (×2)"}, "after": {"eV_against_the_top_on_the_structures_mesh": -0.72, "parting_C6–H7_Å": 2.43, "forming_H7–O11_Å": 0.98, "bonded": "C to 2 Ir (×5); O to 2 Ir (×2)"}}, "at_the_top": {"bonds_to_the_slab_Å": {"C1–Ir(s)": [2.06, 2.13], "C3–Ir(s)": [2.47], "C4–Ir(s)": [2.04, 2.15], "C5–Ir(s)": [2.04, 2.07], "C6–Ir(s)": [2.15, 2.38], "O10–Ir(s)": [2.18, 2.22], "O11–Ir(s)": [1.96, 2.08]}, "own_bonds_Å": {"C1–C3": 1.45, "C3–C4": 1.45, "C4–C5": 1.47, "C5–C6": 1.54, "C6–H7": 1.37, "C3–C8": 1.56, "C6–C8": 1.55, "C8–O10": 1.46}, "bader_charge_e": -1.8, "bader_charges_e": {"C1": -0.24, "C3": -0.06, "C4": -0.21, "C5": -0.23, "C6": -0.36, "C8": 0.46, "O10": -0.89, "O11": -0.82}, "work_function_eV": {"clean": 5.81, "with_it": 5.33}, "d_band_centre_of_the_bonded_atoms_when_clean_eV": -2.02, "largest_move_of_a_slab_atom_Å": 0.33, "wavenumbers_cm-1": "1550i 211 232 290 314 350 380 381 427 454 505 546 549 608 617 655 692 744 768 791 823 839 962 1030 1081 1125 1154 1165 1213 1279 1482 2946 3019", "structure_Å": "C1 0.00 0.00 1.67; H2 0.07 0.77 2.45; C3 0.66 -1.28 1.89; C4 0.09 -2.55 1.50; C5 1.18 -3.55 1.52; C6 2.50 -2.77 1.72; H7 3.11 -3.98 1.90; C8 2.15 -1.38 2.34; H9 2.35 -1.31 3.42; O10 2.77 -0.21 1.73; O11 3.05 -5.22 1.57; Ir(s) 1.42 0.32 0.11; Ir(s) -1.32 0.22 0.11; Ir(s) 1.48 -2.41 -0.14; Ir(s) -1.39 -2.55 0.10; Ir(s) 1.38 -5.23 0.33; Ir(s) 4.19 -2.53 0.05; Ir(s) 4.22 0.19 0.10; Ir(s) 4.28 -5.26 0.05"}}, "run_times": ["a search for a fragment's poses with the learned potential PET-MAD (90 atoms): 514 s on 16 vCPUs (AMD EPYC).", "a search for a step's saddles with the learned potential PET-MAD (91 atoms): 2,045 s on 16 vCPUs (Intel Xeon).", "rev-vdW-DF2 search for a saddle and its ends in our DFT code, with the learned potential PET-MAD choosing the steps (91 atoms): 858 s on 16 vCPUs (AMD EPYC).", "rev-vdW-DF2 relaxation of a slab in our DFT code (80 atoms): 58 s on 16 vCPUs (Intel Xeon).", "rev-vdW-DF2 single point on a slab in our DFT code, with a search for lower electronic states, 3 runs (80 to 91 atoms): 29 to 641 s each on 16 vCPUs (AMD EPYC).", "r²SCAN+rVV10 single point on a slab in our DFT code, with a search for lower electronic states, 2 runs (80 to 91 atoms): 193 to 259 s each on 16 vCPUs (AMD EPYC).", "optB88-vdW single point on a slab in our DFT code, with a search for lower electronic states, 2 runs (80 to 91 atoms): 49 to 163 s each on 16 vCPUs (AMD EPYC, Intel Xeon).", "RPBE single point on a slab in our DFT code, with a search for lower electronic states, 2 runs (80 to 91 atoms): 56 to 73 s each on 16 vCPUs (AMD EPYC).", "searches for saddles and their ends with a learned potential, and not DFT (91 atoms): 11 s on one shared H100.", "rev-vdW-DF2 force constants of an adsorbate by finite differences in our DFT code, 2 runs (91 atoms): 723 to 1,041 s each on 16 vCPUs (Intel Xeon)."]}